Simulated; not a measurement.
{"formula": "LuCoSi", "space_group": "Pnma", "property": "altermagnetism and spin splitting", "method": {"name": "r²SCAN", "program": "The DFT code and BoltzTraP2 26.3.1", "known_error": "Its classing of a given order agreed with a second analysis for all 137 antiferromagnets in our tests, and r²SCAN overstated the largest splitting by 40% in the one metal that we set against photoemission (Yang et al., arXiv:2405.12575)."}, "notes": ["A mean splitting is over a k-mesh with points where symmetry allows no splitting, which in our tests made it typically 5% too low, and can hide most of a small one.", "The remaining notes are on the crystal's structure and ground state.", "r²SCAN can give a metal moments that are too large, or that the real one lacks, and can choose the wrong order."], "structure": {"cell": {"a": 6.66, "b": 4.096, "c": 6.905}, "sites": [["Lu", "4c", 0.0131, 0.25, 0.1946], ["Co", "4c", 0.3445, 0.25, 0.9337], ["Si", "4c", 0.1992, 0.25, 0.603]], "relaxed_in": "r²SCAN", "starting_structure": "a calculated one from the Materials Project"}, "values": {"is_altermagnet": true, "largest_spin_moment_within_a_sphere_μB": 0.84, "wave_type": "d", "mean_splitting_in_the_top_1_eV_of_filled_states_eV": 0.04, "mean_splitting_in_the_bottom_1_eV_of_empty_states_eV": 0.052, "largest_splitting_in_those_filled_states_eV": 0.245, "largest_spin_polarisation_of_a_current_percent": 14, "is_clearly_below_other_sorts_of_order": false, "best_other_order_less_best_altermagnet_meV_per_magnetic_atom": null}, "ground_state": {"method": "r²SCAN", "program": "dft", "energy_above_hull_meV_per_atom": 0, "magnetic_order": "antiferromagnetic"}, "notes_on_the_results": {"notes": ["In the calculated order, spins are parallel out to 4.10 Å, and opposed in all of the Co–Co pairs at 4.19 Å and in all at 4.21 Å. The real crystal's pattern can be another.", "It is an altermagnet, of d-wave type. No translation or inversion takes one spin's atoms to the other's, but a twofold screw rotation does. So the two spins' bands are split, with a sign that changes across two surfaces through Γ. Of the orders that were searched, the best that isn't an altermagnet came out no higher than it. That compares the best order of each sort on the structure and k-points of the search's rougher runs, and so leaves out what each gains by relaxing. An order that alternates from cell to cell is no altermagnet. For each of the 7 distinct ways to double the cell, the one that is most like this order was also run, with no atom moved from this order's own relaxed structure. The lowest of those, which alternates across the (011) planes, lies 8.7 meV per Co higher.", "The splittings leave out spin–orbit coupling, and are between each band and the same band of the other spin at its k-point. The largest splitting found in the top 1 eV of the filled states is 0.24 eV, between −0.12 and +0.12 eV from the Fermi level, at a point near k = (0.36, 0.14, 0.21). Bands are paired in order of energy, which understates a splitting where they cross. By BoltzTraP2, at 300 K and with one relaxation time for both spins, a current is polarised by up to 14%, one way roughly along [2 0 3] and the other way roughly along [2 0 −3]. Here k is in the reciprocal axes of the conventional cell."]}, "run_times": {"this_property": ["BoltzTraP2, band interpolation and Boltzmann transport for one spin (12 atoms, 7 bands, 300 irreducible k-points): 3 s on 16 vCPUs (AMD EPYC).", "r²SCAN single point, 9 runs (spin-polarised): from 23 s (12 atoms, 192 k-points) to 49 s (24 atoms, 96 k-points) on 16 vCPUs (AMD EPYC), summing to 5.1 min.", "Together these used 82 vCPU-minutes."]}}